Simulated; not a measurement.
{"formula": "BaAg2SnTeSe3", "space_group": "P1", "property": "infrared spectrum", "method": {"name": "r²SCAN+rVV10, from the harmonic vibrations at Γ and the Born charges, with the response to a field in r²SCAN", "program": "dft", "known_error": "In our tests of r²SCAN on 200 measured infrared and Raman lines of 41 crystals, half of the frequencies were within 1.6% and nine in ten within 7%, soft ones worst, but no intensity was compared with a measurement."}, "notes": ["By symmetry, the optical modes are 21A, seen in both Raman and infrared spectra.", "Only a few kinds of bond are examined in naming a mode's motion, so it may also stretch others.", "The lines are at their harmonic, transverse frequencies. Stability away from Γ wasn't calculated. Intensities are areas, averaged over directions and for a mole of the formula as it's written. A relative one has the largest as 100. Only the main shares of the kinetic energy are given.", "The values leave out spin–orbit coupling.", "The remaining notes are on the crystal's structure and ground state.", "r²SCAN+rVV10 puts Cu's and Ag's filled d levels too high, so such a compound's gap is typically 0.6 to 1.1 eV too narrow, and can close."], "caution": "Some of these results are doubtful; see the notes after them.", "values": {"infrared_active_lines": 21, "strongest_line_cm-1": 234, "its_intensity_km_per_mol": 144, "total_intensity_km_per_mol": 1035, "highest_polar_longitudinal_frequency_cm-1": 245, "lines": [{"frequency_cm-1": 26, "symmetry": "A", "relative_intensity": 8, "raman_active": true, "kinetic_energy": "Ag 75%", "motion": "stretches Ag–Se"}, {"frequency_cm-1": 33, "symmetry": "A", "relative_intensity": 4, "raman_active": true, "kinetic_energy": "Ag 40%, Ba 27%, Se 19%"}, {"frequency_cm-1": 38, "symmetry": "A", "relative_intensity": 6, "raman_active": true, "kinetic_energy": "Ag 57%, Ba 21%, Se 17%"}, {"frequency_cm-1": 44, "symmetry": "A", "relative_intensity": 5, "raman_active": true, "kinetic_energy": "Ag 45%, Ba 18%, Se 17%"}, {"frequency_cm-1": 56, "symmetry": "A", "relative_intensity": 39, "raman_active": true, "kinetic_energy": "Ag 47%, Ba 22%, Se 18%"}, {"frequency_cm-1": 65, "symmetry": "A", "relative_intensity": 1, "raman_active": true, "kinetic_energy": "Ag 37%, Sn 22%, Se 20%"}, {"frequency_cm-1": 69, "symmetry": "A", "relative_intensity": 4, "raman_active": true, "kinetic_energy": "Ag 86%"}, {"frequency_cm-1": 77, "symmetry": "A", "relative_intensity": 14, "raman_active": true, "kinetic_energy": "Ba 42%, Sn 25%, Se 17%"}, {"frequency_cm-1": 91, "symmetry": "A", "relative_intensity": 2, "raman_active": true, "kinetic_energy": "Se 48%, Sn 25%"}, {"frequency_cm-1": 92, "symmetry": "A", "relative_intensity": 29, "raman_active": true, "kinetic_energy": "Se 63%"}, {"frequency_cm-1": 101, "symmetry": "A", "relative_intensity": 45, "raman_active": true, "kinetic_energy": "Se 60%, Ba 26%"}, {"frequency_cm-1": 103, "symmetry": "A", "relative_intensity": 45, "raman_active": true, "kinetic_energy": "Se 42%, Ba 32%, Te 23%"}, {"frequency_cm-1": 121, "symmetry": "A", "relative_intensity": 44, "raman_active": true, "kinetic_energy": "Se 63%, Ba 18%"}, {"frequency_cm-1": 124, "symmetry": "A", "relative_intensity": 58, "raman_active": true, "kinetic_energy": "Se 76%", "motion": "stretches Ag–Se"}, {"frequency_cm-1": 133, "symmetry": "A", "relative_intensity": 11, "raman_active": true, "kinetic_energy": "Se 49%, Te 40%"}, {"frequency_cm-1": 168, "symmetry": "A", "relative_intensity": 48, "raman_active": true, "kinetic_energy": "Se 39%, Te 32%"}, {"frequency_cm-1": 175, "symmetry": "A", "relative_intensity": 41, "raman_active": true, "kinetic_energy": "Se 49%, Ag 37%", "motion": "stretches Ag–Se"}, {"frequency_cm-1": 193, "symmetry": "A", "relative_intensity": 50, "raman_active": true, "kinetic_energy": "Ag 52%, Se 38%", "motion": "stretches Ag–Se"}, {"frequency_cm-1": 212, "symmetry": "A", "relative_intensity": 67, "raman_active": true, "kinetic_energy": "Se 52%, Sn 35%", "motion": "stretches Sn–Se"}, {"frequency_cm-1": 234, "symmetry": "A", "relative_intensity": 100, "raman_active": true, "kinetic_energy": "Se 57%, Sn 42%", "motion": "stretches Sn–Se"}, {"frequency_cm-1": 235, "symmetry": "A", "relative_intensity": 98, "raman_active": true, "kinetic_energy": "Se 58%, Sn 41%", "motion": "stretches Sn–Se"}]}, "structure": {"cell": {"a": 6.677, "b": 6.653, "c": 6.817, "alpha": 114.74, "beta": 111.59, "gamma": 101.14}, "sites": [["Ag", "1a", 0, 0, 0], ["Ag", "1a", 0.3322, 0.3687, -0.0003], ["Ba", "1a", 0.6723, 0.1804, 0.4763], ["Sn", "1a", 0.1966, 0.7089, 0.5165], ["Te", "1a", 0.8056, 0.3228, 0.0826], ["Se", "1a", 0.1681, 0.0848, 0.5194], ["Se", "1a", 0.2069, 0.7188, 0.8975], ["Se", "1a", 0.554, 0.6612, 0.4856]], "relaxed_in": "r²SCAN+rVV10", "starting_structure": "a calculated one from the Open Quantum Materials Database"}, "ground_state": {"method": "r²SCAN+rVV10", "program": "dft", "energy_above_hull_meV_per_atom": 27, "magnetic_order": "none"}, "notes_on_the_results": {"notes": ["The second strongest line, at 235 cm⁻¹, is 98% as strong as the strongest, so a small error could make them change places.", "The Born charges, as means over directions and each element's atoms, are 1.11 for Ag, 2.82 for Ba, 2.92 for Sn, −1.71 for Te and −2.08 for Se. A line's dipole needn't follow from the mean Born charges, since their principal values run from 0.40 to 1.57 for Ag, from −2.24 to −1.28 for Te and from −2.66 to −1.51 for Se."]}, "run_times": {"this_property": ["r²SCAN+rVV10 finite-difference Γ-point phonons with their ground state (8 atoms, 180 k-points): 8.3 min on 16 vCPUs (Intel Xeon).", "r²SCAN DFPT permittivity and Born charges with their ground state (8 atoms, 180 k-points, further k-points of its own for the field's response): 5.4 min on 16 vCPUs (Intel Xeon).", "Together these used 3.7 vCPU-hours."]}}